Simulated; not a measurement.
{"formula": "Li2NiF4", "space_group": "Imma", "property": "effective masses", "method": {"name": "r²SCAN+U without spin–orbit coupling or phonons, as the bare bands' conductivity masses, averaged over each edge's carriers at 300 K", "program": "The DFT code and BoltzTraP2 26.3.1"}, "notes": ["A carrier's mass is the harmonic mean over directions.", "The distance to the next band is the least at one k-point, among the states within 0.1 eV of the edge.", "The moments are held in their order, which a real crystal may have lost at 300 K. Another order, even of nearly the same energy, can halve or double a heavy mass.", "Values are capped at 50 mₑ. A heavier mass is only rough, and the interpolation's noise can make it far too light.", "These masses can depend strongly on the U, and with the same U two codes differed by a quarter in one of our tests. Real carriers in such a crystal may hop as small polarons, which are left out.", "The remaining notes are on the crystal's structure and ground state.", "In our tests on five chlorides and bromides, the gap in r²SCAN with a U was up to 1.5 eV too narrow. We have tested no fluoride, whose gap may be several eV too narrow.", "r²SCAN+U can choose the wrong magnetic order, or give one to a crystal that really has none."], "caution": "Some of these results are doubtful; see the notes after them.", "values": {"electron_mass_mₑ": 8.8, "electron_masses_by_direction_mₑ": {"along b": 5.0, "along a": 7.3, "along c": "over 50"}, "electron_density_of_states_mass_mₑ": 14, "effective_density_of_conduction_states_at_300_K_per_cm3": 1.3e+21, "distance_to_the_next_conduction_band_of_its_spin_eV": 0.0, "hole_mass_mₑ": 24, "hole_masses_by_direction_mₑ": {"along b": 10, "along a": 46, "along c": "over 50"}, "hole_density_of_states_mass_mₑ": 18, "effective_density_of_valence_states_at_300_K_per_cm3": 2e+21, "distance_to_the_next_valence_band_of_its_spin_eV": 0.0}, "structure": {"cell": {"a": 5.774, "b": 5.931, "c": 8.263}, "sites": [["Li", "4c", 0.25, 0.25, 0.25], ["Li", "4e", 0, 0.25, 0.6362], ["Ni", "4a", 0, 0, 0], ["F", "8h", 0, 0.0159, 0.239], ["F", "8i", 0.2369, 0.25, 0.0029]], "relaxed_in": "r²SCAN+U (U = 2.4 eV on Ni)", "starting_structure": "a calculated one from the Materials Project"}, "ground_state": {"method": "r²SCAN+U", "program": "dft", "energy_above_hull_meV_per_atom": 6, "magnetic_order": "antiferromagnetic"}, "notes_on_the_results": {"notes": ["Electrons: 4.97 mₑ along b, 7.26 along a and over 4400 along c, with a harmonic mean of 8.84. Their density-of-states mass, with all bands and valleys, is 14.0 mₑ. Two bands of one spin meet at the edge, to within 5 meV.", "Holes: 10.1 mₑ along b, 46.2 along a and 300 along c, with a harmonic mean of 24.2. Their density-of-states mass, with all bands and valleys, is 18.3 mₑ. At the edge's own wavevector, the next band of its spin lies 0.06 eV lower. Among the states within 0.1 eV of the edge, that vertical distance falls to zero.", "The magnetic cell is twice as large as the crystal's primitive cell. That folds the bands, so the next band can be the same one, brought from another wavevector."], "on_the_method": {"known_error": "We have no test on magnets or on bands as narrow as its electrons' and holes', whose masses depend strongly on the functional and the U, and whose real carriers often hop as small polarons."}}, "run_times": {"this_property": ["r²SCAN+U single point with band energies, 5 runs (28 atoms, 150 k-points, spin-polarised): from 14 s (bands at 45 k-points) to 87 s (bands at 320 k-points) on 16 vCPUs, summing to 3.5 min.", "BoltzTraP2, band interpolation and Boltzmann transport (28 atoms, 26 bands, 183 irreducible k-points): 9 s on 4 vCPUs (AMD EPYC).", "Together these used 57 vCPU-minutes."]}}